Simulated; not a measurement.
{"what": "The least recoil energy that knocks SiF off a surface, as in sputtering and in the ion step of plasma atomic layer etching", "surface": "a rearranged form of amorphous Si₃N₄ with NH₂ and NH, then modified (added HF: 1 in the cell, or 0.9 per nm²)", "kick": "It's given to the group SiF, led by its Si, along the outward normal. All its atoms get the same velocity, whereas a real collision usually hits one. Of a recoil of the Si alone, only 60% would be the motion of the group as a whole, so its threshold could be quite different.", "series": "Other records change the material, its ending, the modifier, its coverage, the kicked atoms or the angle.", "method": "Born–Oppenheimer molecular dynamics in plane-wave PAW DFT, with r²SCAN in VASP, a cutoff of 400 eV and no dipole correction. It has Γ alone, Gaussian smearing of 0.08 eV, whose free energy it follows, and the PAW files F, H, N and Si.", "search": "The kicked atoms are given one common velocity, and the rest start still, at 0 K. Velocity Verlet moves them on VASP's forces, with no thermostat and a time step that keeps each move under about 0.1 Å. As bonds stretch, the electrons are solved again from spin-polarised starts, and a lower state is taken. A trial near the threshold then goes back to about where that state became the lower. The energy that it still gains is added to the outward motion of the kicked atoms and their ligands. A trial ends once the leading atom has turned back, or has come clear, with whatever it carries, by 2.5 Å more than the covalent radii's sum and at least 4 Å, or by 0.8 Å less once it's over the whole slab and pulled by under 0.2 eV/Å. One that does neither in 1.6 ps or 700 steps, or that nears the slab's next image, counts as not leaving. One that is clear counts as leaving if it has energy to spare. That is its kinetic energy along the normal, less the binding that remains and the numerical drift of the total energy, of which a hot molecule, or one with atoms that weren't kicked, is charged only its rise's share. The binding comes from the slab and the fragment calculated apart, each neutral and as it stands. Kicks are tried until one that takes it off and one that doesn't lie within 6%. That assumes that a stronger kick never does less, which can fail where the atom runs into others or can take them with it. Where that seemed likely, a weaker kick was tried too.", "limits": "This is one site and one direction, and counts only the first flight. What leaves is taken to be neutral, and the electrons stay in their lowest state that was found. Their total spin is free to change, which a real flight may be too quick for, and would then cost more. There are no vibrations, which would spread the threshold, and no spin–orbit coupling, which would lower it for a heavy open-shell atom. It isn't the ion energy at which sputtering begins, since an ion passes on only part of its energy, and that has to be turned outwards.", "check_against_measurements": "Three thresholds in r²SCAN were checked against electron-beam damage. A threshold's largest part is the energy to free an atom, which was checked by 24 elements' cohesive energies, without zero-point or spin–orbit terms. In r²SCAN those are a mean of 0.36 eV (6%) off, and the differences between elements 0.51 eV (25%), of which 94% have the right sign. The three thresholds meet the marks that were set beforehand, and those differences miss theirs, of 20%. Neither check has a surface of this sort, so it's unchecked.", "slab": "FH₂₉N₄₆Si₃₁, over 116 Å². The slab was cut from a glass that learned NEP potentials quenched from the melt, and that r²SCAN+rVV10 relaxed to zero stress. Its lower part is held, and the cut bonds there are capped with H. The learned PET-MAD-S 1.6 annealed both the glass and the slab's top, and r²SCAN+rVV10 then chose among several forms. This is one patch of 1.2 nm² of one glass, whose sites differ from each other and from other patches'. Its top has tetrahedra that share an edge, which may be unusually reactive. All that, and any count in its name, describes the surface as it was first made. A further search with nothing added, on learned potentials and then in DFT, found a rearranged form, which is the start here. Its energy against the first, in eV a cell, is -0.89 in r²SCAN+rVV10, -1.07 in RPBE and -0.80 in rev-vdW-DF2. Back bonds broken: 3 Si–N. New ones: 2 Si–N. It has 2 more NH and 1 fewer NH₂. Pairs of tetrahedra that share an edge, which may be unusually reactive: 6, against 5 at first. A real surface needn't have this form. The modified layer is the lowest, in r²SCAN+rVV10 in our DFT code, of those that learned potentials proposed after 3,658 trial structures. A plasma leaves a layer that is less ordered, and often thicker. Its lattice is r²SCAN+rVV10's, from our DFT code. Its free atoms were relaxed in r²SCAN in VASP, to a largest force of 0.03 eV/Å.", "threshold_in_r²SCAN": {"eV": 16.7, "between_eV": [16.19, 17.08], "found": "where the spare energy vanishes, by interpolation", "the_Si_leaves_just_above_it_as": "SiF(NH)₂", "note": "After a kick of 16.19 eV, SiF(NH)₂ comes clear, but too slowly along the normal to get away. It then still has 1.1 eV of sideways motion, and wasn't followed further, so it might bounce off, and a kick under this threshold remove it in the end."}, "the_kicked_atoms": {"about": "In r²SCAN, before the kick. Bonds are judged by distance, up to 1.25 times the covalent radii's sum, but none is counted between a compound's cations, and only one for an H on a non-metal. Bader's charges scatter by about 0.1 e between like atoms.", "kicked_mass_Da": 47.1, "depth_of_the_Si_under_the_highest_atom_Å": 2.6, "bonds_to_the_rest_Å": {"Si–N": [1.72, 1.74, 1.74]}, "bonds_within_the_group_Å": {"Si–F": [1.61]}, "Bader_charges_e": {"the_kicked_Si": 3.11, "the_whole_group": 2.25, "mean_of_the_atoms_that_hold_it": {"N": -2.07}}, "the_slab's_gap_on_these_k_points_eV": 4.19}, "frozen_removal_energy": {"about": "The energy to take the kicked atoms far away with every atom frozen, theirs and the slab's, as single points on the r²SCAN structure. The slab and the free atoms are each neutral, and each the lowest that a few starting spins led to. The other methods start from r²SCAN's electronic states, and only rVV10 has long-range dispersion. Nothing relaxes, so it's more than a desorption energy.", "eV": {"r²SCAN": 12.66, "r²SCAN+rVV10": 12.87, "PBEsol": 13.04, "RPBE": 11.56, "HSE06": 12.82}, "the_methods": "agree that it costs energy", "spread_eV": 1.49, "spread_%_of_r²SCAN's": 11.8, "moments_in_r²SCAN_μB": {"free SiF": 1, "the slab that is left": 3.0}}, "trials_in_r²SCAN": [{"kick_eV": 16.19, "outcome": "SiF(NH)₂ comes clear, but would fall back", "after_fs": 205, "steps_calculated": 165, "highest_rise_of_the_group's_centre_Å": 4.83, "kinetic_energy_along_the_normal_eV": 0.82, "binding_that_remains_eV": 1.3, "spare_eV": -0.55, "gained_by_changes_of_spin_state_eV": 0.04, "drift_of_the_total_energy_%_of_the_kick": 1.2}, {"kick_eV": 17.08, "outcome": "SiF(NH)₂ leaves", "after_fs": 189, "steps_calculated": 158, "highest_rise_of_the_group's_centre_Å": 5.14, "kinetic_energy_along_the_normal_eV": 1.55, "binding_that_remains_eV": 1.08, "spare_eV": 0.4, "gained_by_changes_of_spin_state_eV": 0.03, "drift_of_the_total_energy_%_of_the_kick": 1.1}, {"kick_eV": 18.02, "outcome": "SiF(NH)₂ leaves", "after_fs": 179, "steps_calculated": 146, "highest_rise_of_the_group's_centre_Å": 5.42, "kinetic_energy_along_the_normal_eV": 2.34, "binding_that_remains_eV": 0.78, "spare_eV": 1.43, "gained_by_changes_of_spin_state_eV": 0.02, "drift_of_the_total_energy_%_of_the_kick": 1.6}], "the_slowest_flight_that_left": {"about": "In r²SCAN, after the kick of 17.08 eV. The rise, the kinetic energy and the pull are along the normal, for the centre of mass of the kicked atoms with any ligands that hung on them, less any that have broken away. Their moment is that within the PAW spheres, which hold only part of it.", "columns": ["fs", "rise_Å", "kinetic_energy_eV", "the_cell's_potential_energy_eV", "pull_back_eV_per_Å", "moment_μB"], "rows": [[6.48, 0.53, 14.6, 2.29, 7.55, 0.0], [13.16, 1.01, 10.63, 5.19, 8.51, 0.0], [21.65, 1.51, 6.59, 7.72, 7.56, 0.0], [33.05, 2.0, 3.14, 8.7, 5.75, 0.0], [49.48, 2.52, 2.26, 9.01, 1.2, 0.0], [67.75, 3.0, 1.31, 10.07, 0.17, 0.0], [88.47, 3.51, 1.54, 11.35, 0.93, 0.0], [113.37, 4.01, 0.58, 11.12, -0.64, 0.0], [144.12, 4.51, 0.27, 11.52, 0.52, 0.0], [182.4, 5.01, 0.6, 12.28, -3.71, 0.02]], "hardest_pull_eV_per_Å": 8.58, "at_a_rise_of_Å": 0.85, "as_SiF(NH)₂_comes_clear": {"angle_from_the_normal_deg": 38, "kinetic_energy_of_its_sideways_motion_eV": 0.92, "kinetic_energy_of_its_rotation_and_vibration_eV": 1.34, "kinetic_energy_of_the_slab_eV": 1.42, "largest_move_of_an_atom_of_the_slab_Å": 1.26}}, "tests_of_the_method": {"The frozen removal energy in r²SCAN on a shifted 2×2 mesh": {"eV": 12.68, "difference_eV": 0.02, "difference_%": 0.2}}, "structure": {"about": "In Å, with atoms counted from 0.", "cell": [[10.728, 0.0, 0.0], [0.593, 10.854, 0.0], [0.0, 0.0, 24.3]], "symbols": ["Si", "N", "Si", "N", "N", "N", "N", "Si", "N", "Si", "Si", "N", "N", "Si", "N", "Si", "N", "Si", "Si", "Si", "N", "N", "Si", "N", "N", "N", "H", "H", "H", "H", "H", "H", "H", "H", "H", "H", "H", "H", "H", "N", "Si", "Si", "N", "Si", "N", "Si", "N", "N", "Si", "N", "N", "N", "Si", "Si", "Si", "N", "Si", "Si", "N", "N", "Si", "Si", "N", "N", "N", "Si", "Si", "Si", "Si", "Si", "Si", "N", "N", "Si", "Si", "N", "N", "N", "N", "N", "H", "N", "N", "N", "N", "N", "N", "N", "N", "N", "H", "H", "N", "H", "H", "F", "H", "H", "H", "H", "H", "H", "H", "H", "H", "H", "H"], "positions": [[1.007, 4.578, 2.898], [3.734, 6.919, 3.282], [5.192, 1.868, 3.478], [8.811, 6.255, 3.483], [3.711, 2.662, 3.536], [5.474, 0.144, 3.553], [0.959, 6.191, 3.706], [7.428, 7.49, 3.714], [8.138, 0.096, 3.828], [2.231, 7.385, 3.867], [4.791, 5.75, 3.882], [10.335, 8.554, 4.019], [1.193, 3.546, 4.276], [10.277, 6.88, 4.401], [3.258, 10.443, 4.433], [10.619, 2.415, 4.501], [6.178, 6.616, 4.522], [6.696, 0.455, 4.708], [2.89, 3.427, 4.774], [9.291, 9.658, 4.783], [6.376, 2.136, 4.84], [7.897, 8.588, 4.904], [8.696, 4.95, 4.914], [9.094, 3.269, 4.985], [3.942, 4.813, 5.137], [2.371, 7.853, 5.543], [3.997, 7.335, 2.398], [3.483, 2.948, 2.589], [6.258, 10.457, 2.727], [11.187, 8.916, 3.608], [8.732, 0.884, 3.606], [2.967, 10.382, 3.474], [10.494, 4.26, 2.169], [2.188, 4.547, 2.0], [5.754, 2.33, 2.18], [6.981, 8.052, 2.418], [1.956, 8.568, 3.009], [5.228, 4.858, 2.786], [10.335, 1.802, 3.178], [0.467, 1.105, 5.584], [2.186, 0.758, 5.647], [3.5, 9.248, 5.634], [9.795, 5.951, 5.793], [7.526, 2.993, 5.793], [7.302, 4.713, 5.942], [6.69, 8.968, 6.121], [4.999, 8.628, 6.098], [3.015, 2.225, 6.018], [6.496, 6.216, 6.239], [9.546, 10.468, 6.393], [6.977, 10.676, 6.309], [3.229, 10.455, 6.853], [3.99, 4.995, 6.834], [10.453, 0.219, 6.946], [1.961, 6.895, 6.956], [7.119, 7.66, 7.187], [8.294, 11.241, 7.299], [10.0, 5.721, 7.475], [8.012, 2.138, 7.219], [0.906, 9.633, 7.627], [3.537, 2.37, 7.69], [4.671, 7.826, 7.676], [10.521, 4.113, 7.91], [4.614, 3.655, 7.646], [3.01, 7.546, 8.173], [10.927, 8.434, 8.585], [3.948, 10.535, 8.445], [9.409, 2.742, 8.218], [7.736, -1.287, 9.953], [1.487, 4.314, 8.378], [8.021, 7.493, 8.652], [4.911, 9.134, 8.807], [7.331, 0.062, 8.964], [2.384, 7.028, 9.713], [1.116, 1.505, 9.329], [10.414, 1.333, 8.314], [8.662, 5.946, 8.524], [2.108, 0.113, 9.549], [11.154, 6.972, 7.697], [8.589, 3.231, 9.658], [8.167, -1.283, 12.31], [2.137, 2.729, 8.65], [11.89, 8.201, 10.035], [0.517, 2.12, 10.834], [8.212, -0.721, 11.474], [9.302, 8.645, 8.89], [1.878, 5.36, 9.723], [7.284, 8.176, 10.064], [4.383, 1.043, 8.343], [2.29, 5.173, 7.075], [5.273, -1.412, 8.972], [-0.274, 1.619, 11.223], [5.107, 6.194, 7.26], [1.841, 4.937, 10.647], [12.955, 10.173, 9.989], [3.492, 7.119, 10.873], [1.902, 9.624, 7.751], [6.33, 8.106, 10.393], [8.433, 5.136, 9.107], [5.207, 3.844, 8.443], [1.227, 2.208, 11.556], [8.468, 0.237, 11.649], [7.784, 2.685, 9.94], [11.376, 8.158, 10.909], [5.097, 0.805, 7.639], [6.638, 0.728, 9.305], [9.185, 3.442, 10.453]], "held_atoms": [0, 1, 2, 3, 4, 5, 6, 7, 8, 9, 10, 11, 12, 13, 14, 15, 16, 17, 18, 19, 20, 21, 22, 23, 24, 25, 26, 27, 28, 29, 30, 31, 32, 33, 34, 35, 36, 37, 38], "kicked_atoms": [73, 95], "direction_of_the_kick": [0, 0, 1], "moves_of_over_0.2_Å_by_the_end_of_the_trial_at_17.08_eV": {"N 49": [0.15, -0.34, 0.16], "Si 54": [-0.1, 0.09, 0.15], "N 55": [0.21, -0.12, -0.11], "Si 61": [-0.23, -0.03, 0.05], "N 64": [-0.13, 0.21, -0.01], "Si 65": [-0.48, 0.3, -0.94], "Si 69": [-0.13, -0.47, -0.92], "Si 73": [-2.06, -0.59, 5.55], "N 78": [-0.19, 0.16, -0.14], "H 80": [-0.33, -0.23, -0.11], "N 81": [0.05, -0.05, -0.25], "N 82": [-0.56, -1.05, 3.85], "N 83": [0.39, 0.3, -0.12], "N 84": [-0.19, -0.12, -0.01], "N 86": [-0.83, 1.08, 7.23], "H 90": [-0.02, -0.21, 0.27], "H 91": [0.75, 0.46, 0.34], "H 93": [-1.26, 0.7, 6.78], "H 94": [0.56, 0.45, 0.4], "F 95": [-4.92, -0.98, 4.52], "H 96": [-0.02, -0.3, 0.3], "H 97": [0.15, -0.24, 0.21], "H 100": [0.24, 1.03, -0.67], "H 101": [-0.06, -0.22, 0.18], "H 102": [0.34, -0.08, 0.34], "H 103": [0.48, -1.25, 2.15], "H 105": [0.25, 0.07, 0.1], "H 106": [0.36, 0.01, -0.12]}}, "run_times": ["r²SCAN relaxation in VASP (107 atoms): 243 s on 32 vCPUs (AMD EPYC).", "single point in VASP (r²SCAN), 7 runs (101 to 107 atoms): 48 to 380 s each on 32 vCPUs (AMD EPYC, Intel Xeon).", "single points of a free atom or molecule in VASP, in several spin states (r²SCAN), 4 runs (2 to 6 atoms): 54 to 90 s each on 16 vCPUs (AMD EPYC, Intel Xeon).", "a leg of a r²SCAN trajectory in VASP, 6 runs (107 atoms): 2,717 to 5,408 s each on 32 vCPUs (AMD EPYC, Intel Xeon).", "single points in VASP (r²SCAN, r²SCAN+rVV10, PBEsol, RPBE), 2 runs (105 to 107 atoms): 90 to 217 s each on 32 vCPUs (AMD EPYC).", "single points of a free atom or molecule in VASP, in several spin states (r²SCAN, r²SCAN+rVV10, PBEsol, RPBE) (2 atoms): 89 s on 16 vCPUs (AMD EPYC).", "r²SCAN single point in VASP, with Bader's charges by critic2 (107 atoms): 93 s on 32 vCPUs (AMD EPYC).", "single points in VASP (r²SCAN, HSE06), 2 runs (105 to 107 atoms): 274 to 506 s each on 32 vCPUs (AMD EPYC, Intel Xeon).", "single points of a free atom or molecule in VASP, in several spin states (r²SCAN, HSE06) (2 atoms): 84 s on 16 vCPUs (AMD EPYC)."]}